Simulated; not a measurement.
{"step": "SiH3Cl* → SiH2Cl* + H*", "covered_by": "acac*, 5 in the cell, or 3.4 a nm²", "abbreviations": {"acac": "acetylacetonate, C5H7O2"}, "face": "CoSi₂(111)", "about": "Part of a network of reactions for the thermal atomic layer deposition of CoSi2 on itself. The slab was cut from the crystal at rev-vdW-DF2's lattice (a = 5.349 Å), and is 10.7 Å thick, with its lowest 50% of atoms held and Si outermost. In rev-vdW-DF2 it had the lowest surface energy of 18 endings of 9 low-index faces that aren't polar, each in its smallest cell, at chemical potentials midway between those of the film's equilibria with its two neighbouring solids. In rev-vdW-DF2's tests of this slab with Cl, CO and an adatom, a finer k-mesh than the energies' moved an energy of adsorption by up to 0.02 eV (1.6%), a wider cell (where the site was the same) by 0.01 eV (1.2%), and more held layers by 0.09 eV (7.5%), where the percentages are of those energies' mean size.", "method": "Plane-wave PAW DFT in our DFT code. rev-vdW-DF2 made the structures and vibrations, from starts that learned potentials proposed, and r²SCAN+rVV10, optB88-vdW and RPBE are single points on those structures. optB88-vdW is close kin to rev-vdW-DF2, so their agreement shows little. RPBE has no dispersion, so it binds large fragments too weakly, to the slab and to each other. A star marks what is adsorbed. Energies are electronic, with no zero-point energy unless they say so. PET-MAD ran with D3 dispersion. The slab is Co48Si96, with its lowest 72 atoms held, in a cell of 1.49 nm² by 30 Å, with a dipole correction. Its k-mesh is 2×2 shifted for structures and 3×3 shifted for energies, which are extrapolated from a Gaussian smearing of 0.2 eV. Each energy had a search for lower electronic states. rev-vdW-DF2's also tested for a magnet, and the other methods have spin only where it found one. In a bond or a structure the slab's atoms are marked (s) and the layer's (l), and z is from the slab's highest atom under the layer alone. Atoms count as bonded within 1.22 times the sum of their covalent radii plus 0.1 Å, and hollows of different stacking aren't told apart. Wavenumbers are with the slab held still, so by the reduced mass the stretch of a bond to one of its atoms is too low, by up to about half where that atom is much the lighter. The layer is held still too, so the stretch of a heavy atom's bond to one of its light atoms can be several times too low. The layer's copies are spectators, and whatever the equation names is added to them. Every structure has that same count, which stay whole on the slab but are arranged anew, and its energy is taken against the layer alone, as its own search arranged it, which needn't be the lowest way. What is added can squeeze the spectators into the rest of a small cell, which can cost more than on a wide face at this coverage. Only a metal atom that is added, bare or in a complex, may bond to spectators, and not if one of its ligands is their like. Any other bond to one counts as another species, and so as another step. Whether such a layer would form, or last at a process's temperature, isn't tested here. Each reactant and product is at its lowest found, in a cell of its own with the whole layer. But SiH3Cl* was sought by landing the free molecule, so a lower form may lie behind a barrier. A path may pass through such a form, and the values still count from the given one.", "the_layer_alone_in_rev-vdW-DF2": {"copies_by_their_bonds": {"O to 1 Si (×2)": 5}}, "search": "The learned potential PET-MAD began 18 scans and 40 guesses with the bonds half made, tried tops in 160 further arrangements of the spectators, and refined the lowest. DFT tried 3 of its lowest paths, and a lower one may exist. Moves between sites, of the spectators too, are taken to be faster than the step.", "known_errors": ["Against 15 barriers of small molecules on Ru, Rh, Ir and NiAl, derived from measurements (three are those of functionals that match molecular beams, one of them RPBE), the mean absolute error was 0.41 eV (46% of the mean size) in rev-vdW-DF2, 0.50 (55%) in r²SCAN+rVV10, 0.35 (39%) in optB88-vdW and 0.16 (18%) in RPBE. On average rev-vdW-DF2 put the 7 from the gas 0.56 eV (77%) too low, the 5 splittings on the surface 0.29 eV (31%) too low and the 3 recombinations 0.28 eV (22%) too high. In rev-vdW-DF2, 29 differences between them of over 0.2 eV (0.87 on average) were 58% off, and 86% had the right sign. So rev-vdW-DF2 missed our pass mark (0.2 eV and 25%, with differences under 50% off and 85% right in sign). RPBE met it. Trends between faces are barely tested. No measured case had a halogen, a precursor or a large ligand, or was on Mo or a silicide.", "That check is of clean faces. Among spectators only two values were checked, water's binding among O on Ru and CO's barrier to burning among O on Rh (with 0.44 of a layer, against the measured 0.5), and the mean absolute error was 0.18 eV (20% of the mean size) in rev-vdW-DF2, 0.33 (37%) in r²SCAN+rVV10, 0.18 (21%) in optB88-vdW and 0.27 (30%) in RPBE. These are too few for a pass.", "A lower arrangement may exist. A fragment that is no step's reactant has seldom had such a start.", "Of 161 random states and tops on covered faces, a search twice as long from another seed found one lower by over 0.1 eV for 29 (18%), by 1.12 eV at most, and only a higher one for 25. It found one for 1 of the 2 that had none.", "In 14 random cases with no spin in the narrower cells, VASP's r²SCAN+rVV10 gave the saddles' heights over their two ends within 0.008 eV of this program's on average (1.0% of their mean size), and 0.04 eV at worst."], "outcome": "The top is a saddle that was converged on DFT's forces, with a negative curvature along its mode. DFT relaxations from its two sides gave the structures before and after it. Those could stop at 0.05 eV/Å, so either may be a shelf and no true minimum.", "top_above_the_reactants_eV": {"covered": {"rev-vdW-DF2": 1.2, "r²SCAN+rVV10": 1.07, "optB88-vdW": 1.37, "RPBE": 2.0, "range": "0.93 eV, 66% of their mean size (0.30 eV without RPBE)"}, "clean": {"rev-vdW-DF2": 0.33, "r²SCAN+rVV10": 0.24, "optB88-vdW": 0.39, "RPBE": 0.4}}, "top_above_the_free_molecule_eV": {"covered": {"r²SCAN+rVV10": 0.82, "optB88-vdW": 1.05, "RPBE": 2.11, "signs": "agree"}, "clean": {"rev-vdW-DF2": 0.04, "r²SCAN+rVV10": -0.06, "optB88-vdW": 0.02, "RPBE": 0.54}}, "top_above_the_products_eV": {"covered": {"rev-vdW-DF2": 1.96, "r²SCAN+rVV10": 3.0, "optB88-vdW": 1.62, "RPBE": 1.42, "range": "1.58 eV, 79% of their mean size (1.38 eV without RPBE)"}, "clean": {"rev-vdW-DF2": 1.38, "r²SCAN+rVV10": 1.55, "optB88-vdW": 1.27, "RPBE": 1.22}}, "reaction_energy_eV": {"covered": {"r²SCAN+rVV10": -1.93, "optB88-vdW": -0.25, "RPBE": 0.57, "signs": "differ, but only by RPBE's"}, "clean": {"rev-vdW-DF2": -1.05, "r²SCAN+rVV10": -1.31, "optB88-vdW": -0.88, "RPBE": -0.82}}, "rates": {"about": "By transition-state theory, at kT/h over the highest in free energy of the top and the two sides, with no tunnelling, diffusion or count of equivalent paths. Where two fragments meet, a constant is per site, and is to be multiplied by both coverages. The adsorbate's atoms vibrate harmonically on a rigid slab, with imaginary modes and those under 50 cm⁻¹ raised to that, which understates the entropy of what is loosely bound. They leave out the layer's own vibrations and the entropy of its arrangements.", "°C": [200, 300, 400], "forward": {"rev-vdW-DF2_zero_point_change_to_the_top_eV": -0.08, "rev-vdW-DF2_prefactor_over_the_top_at_300_°C_per_s": "6.9e+10", "log10_rate_constant_per_s": {"rev-vdW-DF2": [-1.1, 1.0, 2.5], "r²SCAN+rVV10": [0.4, 2.2, 3.5], "optB88-vdW": [-2.8, -0.4, 1.2], "RPBE": [-9.6, -6.0, -3.5], "range": [10.0, 8.2, 7.0], "range_without_RPBE": [3.2, 2.6, 2.3]}}, "backward": {"rev-vdW-DF2_zero_point_change_to_the_top_eV": -0.06, "rev-vdW-DF2_prefactor_over_the_top_at_300_°C_per_s": "4.3e+12", "log10_rate_constant_per_s": {"rev-vdW-DF2": [-7.7, -4.1, -1.6], "r²SCAN+rVV10": [-18.7, -13.2, -9.3], "optB88-vdW": [-4.0, -1.1, 1.0], "RPBE": [-1.9, 0.7, 2.5], "range": [16.8, 13.9, 11.8], "range_without_RPBE": [14.7, 12.1, 10.3]}}, "from_the_gas": {"about": "Of an ideal gas that is trapped at every collision, and then either leaves or takes this step, on 15 sites a nm². It assumes a free way to where the path begins, which may be a ready hole in the layer, so the real chance may be orders of magnitude lower.", "collisions_per_site_and_s_at_10_Pa": [9900.0, 9000.0, 8300.0], "log10_chance_per_collision_if_the_way_in_is_free": {"rev-vdW-DF2": [-14.0, -12.2, -10.8], "r²SCAN+rVV10": [-12.4, -10.8, -9.6], "optB88-vdW": [-14.9, -12.9, -11.4], "RPBE": [-26.2, -22.2, -19.4], "range": [13.8, 11.4, 9.8], "range_without_RPBE": [2.5, 2.1, 1.8]}}}, "in_rev-vdW-DF2": {"apart": {"SiH3Cl*": "it lies clear of the slab", "H*": "H to 1 Co", "SiH2Cl*": "Si to 1 Si"}, "along_the_path": {"before": {"eV_against_the_top_on_the_structures_mesh": -0.67, "parting_Si1–H2_Å": 1.48, "bonded": "no bond to the slab"}, "top": {"eV_against_the_top_on_the_structures_mesh": 0.0, "parting_Si1–H2_Å": 1.66, "bonded": "Si to 1 Si; H to 1 Si"}, "after": {"eV_against_the_top_on_the_structures_mesh": -1.04, "parting_Si1–H2_Å": 2.64, "bonded": "Si to 1 Si; H to 1 Co"}}, "at_the_top": {"bonds_to_the_slab_Å": {"Si1–Si(s)": [2.48], "H2–Si(s)": [1.85]}, "own_bonds_Å": {"Si1–H2": 1.66, "Si1–H3": 1.49, "Si1–H4": 1.47, "Si1–Cl5": 2.19}, "bader_charge_e": -0.3, "bader_charges_e": {"Si1": 2.29, "H2": -0.57, "H3": -0.64, "H4": -0.61}, "work_function_eV": {"the_layer_alone": 2.62, "with_it": 2.72}, "wavenumbers_cm-1": "332i 82 110 146 172 283 342 399 670 732 779 857 1195 2141 2259", "to_the_nearest_spectators_Å": ["H4–C(l) 2.49", "Cl5–H(l) 2.53", "Si1–O(l) 3.22"], "structure_Å": "Si1 0.00 0.00 2.16; H2 -1.10 -0.75 1.18; H3 1.11 -0.98 2.36; H4 0.36 1.39 2.48; Cl5 -1.20 -0.26 3.98; Si(s) -0.55 0.30 -0.24; C(l) -1.27 3.28 2.44; H(l) -0.10 -2.51 4.38; O(l) 2.56 1.91 1.70"}}, "notes": ["Some of the clean face's values are from a cell of another width.", "In RPBE the reactant lies above the free molecule at this structure, so barriers and rates from that state mean little there."], "notes_on_the_results": {"doubts": ["H*, with the layer, moves an atom of the slab by about 1.4 Å, so it doesn't simply lie on the face as that was cut.", "SiH2Cl*, with the layer, moves an atom of the slab by about 0.9 Å, so it doesn't simply lie on the face as that was cut."]}, "run_times": ["a search for a fragment's layers with the learned potential PET-MAD (270 atoms): 12,859 s on 16 vCPUs (AMD EPYC).", "anneals by molecular dynamics, and relaxations with a learned potential, and not DFT (214 atoms): 112 s on one shared H100.", "relaxations with a learned potential, and not DFT (214 atoms): 5 s on one shared H100.", "rev-vdW-DF2 relaxation of a slab in our DFT code, 4 runs (214 atoms): 685 to 832 s each on 16 vCPUs (AMD EPYC).", "rev-vdW-DF2 single point on a slab in our DFT code, with a search for lower electronic states, 3 runs (214 to 219 atoms): 349 to 589 s each on 32 vCPUs (AMD EPYC).", "a search for a fragment's poses with the learned potential PET-MAD (149 atoms): 309 s on 16 vCPUs (Intel Xeon).", "a search for a step's saddles with the learned potential PET-MAD, 2 runs (149 to 219 atoms): 2,604 to 7,850 s each on 16 vCPUs (Intel Xeon).", "a search for a fragment's poses among spectators with the learned potential PET-MAD (219 atoms): 1,815 s on 16 vCPUs (Intel Xeon).", "rev-vdW-DF2 search for a saddle and its ends in our DFT code, with the learned potential PET-MAD choosing the steps (219 atoms): 8,555 s on 16 vCPUs (Intel Xeon).", "r²SCAN+rVV10 single point on a slab in our DFT code, with a search for lower electronic states, 2 runs (214 to 219 atoms): 196 to 353 s each on 32 vCPUs (AMD EPYC, Intel Xeon).", "optB88-vdW single point on a slab in our DFT code, with a search for lower electronic states, 2 runs (214 to 219 atoms): 59 to 65 s each on 32 vCPUs (AMD EPYC).", "RPBE single point on a slab in our DFT code, with a search for lower electronic states, 2 runs (214 to 219 atoms): 63 to 121 s each on 32 vCPUs (AMD EPYC, Intel Xeon).", "rev-vdW-DF2 single point on a slab in our DFT code, with a search for lower electronic states (214 atoms): 122 s on 16 vCPUs (Intel Xeon).", "rev-vdW-DF2 force constants of an adsorbate by finite differences in our DFT code (219 atoms): 882 s on 16 vCPUs (AMD EPYC)."]}